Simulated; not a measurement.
{"formula": "K2Na4Be2O5", "space_group": "P4_2/mnm", "property": "point defect", "of": {"defect": "Al on Be's site"}, "method": {"name": "HSE06 supercell at one k-point, with the atoms held where r²SCAN left them after a search in PBEsol, and corrected for its size", "program": "VASP 6.6.1, with our DFT code for the band gap and the permittivities, and pydefect 0.10.1 for the correction"}, "notes": ["Charges from +1 to −1 were calculated, in a supercell of 104 atoms whose images lie 11.8 Å apart. There, at one mean-value k-point, away from Γ, VASP relaxed nine defect structures with PBEsol, and then, with r²SCAN, the best at each charge that the defect held. A relaxation stops, often at its first step in the second functional, once it is predicted to gain under 4 meV more in the first or 8 meV in the second, and that gain is counted. One that runs out of steps may have up to 50 meV left. The size correction (after Kumagai and Oba) uses a static permittivity of 6.4 to 7.3 by axis.", "Only the nearest neighbours are listed, so longer bonds may be left out.", "The remaining notes are on the crystal's structure and ground state.", "The gap in r²SCAN is typically 20 to 30% too narrow, by our tests."], "caution": "Some of these results are doubtful; see the notes after them.", "structure": {"cell": {"a": 5.923, "c": 9.948}, "sites": [["K", "4f", 0.32, 0.32, 0], ["Na", "4d", 0, 0.5, 0.25], ["Na", "4e", 0, 0, 0.2256], ["Be", "4g", 0.1873, 0.8127, 0], ["O", "2a", 0, 0, 0], ["O", "8j", 0.2257, 0.2257, 0.3619]], "relaxed_in": "r²SCAN", "starting_structure": "a calculated one from the Materials Project"}, "values": {"host_band_gap_eV": 4.14, "stable_charges": [1, 0], "transition_levels": [{"charges": "+1/0", "above_valence_band_eV": 3.07, "below_conduction_band_eV": 1.07}]}, "ground_state": {"method": "r²SCAN", "program": "our DFT code", "energy_above_hull_meV_per_atom": 0, "magnetic_order": "none"}, "notes_on_the_results": {"notes": ["VASP then ran HSE06 on three of the defect's structures and on the perfect cell, with the atoms held. Those are the states that were stable in r²SCAN or might become so, and the hybrid hasn't tested any other charge. The valence-band top is the perfect cell's highest level, moved by r²SCAN's step from its k-point to the true top, and the gap of 4.1 eV is HSE06's by our DFT code.", "As the Fermi level rises through the gap, the defect's charge goes from +1 to 0. (+1/0) lies 3.07 eV above the valence-band top and 1.07 eV below the conduction-band bottom. No negative state was found to be stable in the gap (though the crossing (0/−1) lies only 0.12 eV inside the conduction band).", "Counting from the valence-band top, the study from r²SCAN's energies, in the same gap, has (+1/0) at 3.02 eV.", "At a charge of +1, it has 3 O at 1.68 Å, where Be had 3 O at 1.56 Å. At a charge of 0, with one unpaired electron and 73% of the atoms' spin on two K, one Al and two O, it has 3 O at 1.73 Å, where Be had 3 O at 1.56 Å, and lies 0.3 Å off the site.", "HSE06 often makes so wide a gap too narrow, by a few tenths of an eV or, in the widest, by over 2 eV, so levels may lie further from one edge or both than is given, and one just inside the true gap may be missed."], "on_the_method": {"known_error": "Twenty donors' levels were 0.13 eV from measured ones on average, but the eight deeper than 0.1 eV were 0.3 off and the worst 1.2."}}, "run_times": {"this_property": ["Our DFT code, r²SCAN single point (26 atoms, 36 k-points): 16 s on 4 vCPUs (Intel Xeon).", "Our DFT code, HSE06 single point with band energies (26 atoms, 18 k-points, bands at 1 k-point): 33 s on 16 vCPUs (AMD EPYC).", "Our DFT code, r²SCAN single point with band energies (26 atoms, 75 k-points, bands at 4 k-points): 12 s on 4 vCPUs (Intel Xeon).", "Our DFT code, r²SCAN DFPT Γ-point phonons, permittivity and Born charges with their ground state (26 atoms, 36 k-points, further k-points of its own for the field's response): 37 s on 16 vCPUs (AMD EPYC).", "pydefect, finite-size charge corrections, 10 runs: 2 to 3 s each on 4 vCPUs (AMD EPYC), summing to 29 s.", "Its runs, timed or not, include those on the perfect crystal, and the semilocal search for the defect's structures."]}}